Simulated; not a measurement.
{"formula": "RuSi0.733Zr0.267", "space_group": "Pm-3m", "property": "random alloy", "of": {"alloy": "RuSi1-xZrx", "x": 0.267}, "method": {"name": "r²SCAN on a special quasirandom cell of 60 atoms, at 0 K and without the entropy of mixing", "program": "The DFT code, and icet 4.0 for the arrangement", "known_error": "We have no test on such alloys, and in our tests on eight alloys of two metals, the mixing energy missed the measured or fitted one by 17 meV per atom on average, and by 48 in Cu–Au."}, "notes": ["Neither end member was found to have moments, and the cell was calculated without spin.", "The distances are means over each shared site's 8 nearest atoms."], "values": {"mixing_energy_meV_per_atom": 0.8, "interaction_parameter_eV_per_shared_site": 0.008, "formation_energy_eV_per_atom": -0.667, "density_g_per_cm3": 8.88, "volume_Å3_per_atom": 13.65, "volume_above_vegards_law_percent": 0.6, "mean_nearest_neighbour_distances_Å": {"Ru–Si": 2.58, "Ru–Zr": 2.68}}, "structure": {"cell": {"a": 3.011}, "sites": [["Ru", "1a", 0, 0, 0], [{"Si": 0.733, "Zr": 0.267}, "1b", 0.5, 0.5, 0.5]], "relaxed_in": "r²SCAN", "starting_structure": "one between the relaxed RuSi and ZrRu, both begun in the structure of RuSi, which is a calculated one from the Materials Project"}, "ground_state": {"method": "r²SCAN", "program": "dft", "energy_above_hull_meV_per_atom": 77}, "notes_on_the_results": {"notes": ["Among measured and predicted phases the hull is of ZrRu4Si2 (Pnma), RuSi (P2_13) and ZrRuSi (Ima2), and lies 76 meV per atom below the end members in this structure, from which the mixing energy is taken.", "The mixing energy takes the end members on the cell's own k-points, and would be 0.5 meV per atom with them on their usual meshes. In our tests on small cells of metals, the k-points left errors of up to 4 meV per atom in the mixing energy.", "The structure is the supercell's average, in RuSi's symmetry, and the atoms lie up to 0.25 Å from its sites. A learned potential took the relaxation's first steps, and DFT finished it.", "The formation energy is relative to hcp Ru, diamond Si and ω-Zr (lower in r²SCAN than its usual form).", "The ZrRuSi on the hull lies 10 meV per atom below a measured form, which is in space group P-62m (COD 1527597)."]}, "run_times": {"this_property": ["r²SCAN single point, 5 runs (2 atoms): from 3 s (500 k-points, spin-polarised) to 23 s (4,200 k-points) on 4 vCPUs (AMD EPYC), summing to 35 s.", "r²SCAN relaxation, 2 runs (2 atoms, 4 steps): 5 s (3,456 k-points) and 5 s (8,788 k-points) on 4 vCPUs (AMD EPYC).", "r²SCAN single point with band energies (2 atoms, 2,048 k-points, bands at 288 k-points): 5 s on 4 vCPUs (AMD EPYC).", "The learned potential PET-MAD, first guess at the structure, which DFT may not use (2 atoms): 9 s on 4 vCPUs (AMD EPYC).", "r²SCAN single point, 6 runs (2 atoms): from 3 s (1,458 k-points, light settings) to 50 s (4,200 k-points) on 4 vCPUs (Intel Xeon), summing to 75 s.", "r²SCAN single point (60 atoms, 140 k-points): 2.9 min on 16 vCPUs (Intel Xeon).", "r²SCAN relaxation, 6 runs (2 atoms): from 6 s (2,916 k-points, spin-polarised, 5 steps) to 12 s (686 k-points, spin-polarised, 6 steps) on 4 vCPUs (Intel Xeon), summing to 52 s.", "r²SCAN relaxation (60 atoms, 60 k-points, 5 steps): 4.7 min on 16 vCPUs (Intel Xeon).", "r²SCAN single point with band energies (2 atoms, 1,372 k-points, bands at 204 k-points): 7 s on 4 vCPUs (Intel Xeon).", "The learned potential PET-MAD, relaxations of the shaken end members, with the choice of their supercell (60 atoms): 22 s on 4 vCPUs (AMD EPYC).", "icet and the learned potential PET-MAD, search for a special quasirandom structure, and its relaxation to start DFT from (60 atoms): 20 s on 4 vCPUs (AMD EPYC).", "Together these used 2.3 vCPU-hours.", "Its runs, timed or not, include those on its pure end members."]}}